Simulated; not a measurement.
{"formula": "TeSe2", "space_group": "R-3m", "property": "infrared spectrum", "method": {"name": "r²SCAN+rVV10, from the harmonic vibrations at Γ and the Born charges, with the response to a field in r²SCAN", "program": "dft", "known_error": "In our tests of r²SCAN on 200 measured infrared and Raman lines of 41 crystals, half of the frequencies were within 1.6% and nine in ten within 7%, soft ones worst, but no intensity was compared with a measurement."}, "notes": ["By symmetry, the optical modes are 2A1g + 2Eg, seen in Raman spectra alone; and 3A2u + 3Eu, seen in infrared spectra alone.", "Only a few kinds of bond are examined in naming a mode's motion, so it may also stretch others.", "The lines are at their harmonic, transverse frequencies. Stability away from Γ wasn't calculated. Intensities are areas, averaged over directions and for a mole of the formula as it's written. A relative one has the largest as 100, and is null where symmetry forbids the line. Brackets give the direction of the field that is absorbed. Only the main shares of the kinetic energy are given.", "The remaining notes are on the crystal's structure and ground state.", "The ground state's two gaps alone don't show whether spin–orbit coupling has inverted the bands.", "With spin–orbit coupling a gap in r²SCAN+rVV10 is usually too narrow, unless the bands are inverted, so it needn't be nearer the real one than the gap without."], "caution": "Some of these results are doubtful; see the notes after them.", "structure": {"cell": {"a": 3.937, "c": 37.108}, "sites": [["Te", "3a", 0, 0, 0], ["Te", "3b", 0, 0, 0.5], ["Se", "6c", 0, 0, 0.1217], ["Se", "6c", 0, 0, 0.2884]], "relaxed_in": "r²SCAN+rVV10", "starting_structure": "a calculated one from the Alexandria database"}, "values": {"infrared_active_lines": 6, "strongest_line_cm-1": null}, "ground_state": {"method": "r²SCAN+rVV10", "program": "dft", "energy_above_hull_meV_per_atom": 14, "magnetic_order": "none"}, "notes_on_the_results": {"notes": ["In r²SCAN+rVV10 the least direct gap is only 0.19 eV, under our limit of 0.3 eV, below which the response to a field may not be converged. So the spectrum's numbers are only as calculated, and none but the number of lines counts as a value.", "The Born charges, as means over directions and each element's atoms, are 6.69 for Te and −3.35 for Se. A line's dipole needn't follow from the mean Born charges, since their principal values run from 0.99 to 9.70 for Te and from −4.76 to −0.47 for Se.", "The lowest frequency is too near zero to tell whether the crystal would distort, since for such a vibration a real one under 20 cm⁻¹ can't be told from an imaginary one.", "Spin–orbit coupling more than halves the gap in r²SCAN+rVV10, so these values, which leave it out, may be far off.", "The remaining notes are on the crystal's structure and ground state.", "The crystal's relaxation began in space group C2/m with 6 atoms in the primitive cell, and ended within 0.03 Å of the higher symmetry of space group R-3m.", "The crystal lies 14 meV per atom above another structure of this formula, one from the Materials Project in space group C2, whose strongest bonds, judged by their lengths, form chains.", "In r²SCAN+rVV10, a gap as narrow as this crystal's is often half the real one, or less."]}, "run_times": {"this_property": ["r²SCAN+rVV10 finite-difference Γ-point phonons with their ground state, 2 runs (6 atoms): 86 s (240 k-points) and 4.0 min (900 k-points) on 16 vCPUs (AMD EPYC).", "r²SCAN DFPT permittivity and Born charges with their ground state (6 atoms, 240 k-points, further k-points of its own for the field's response): 79 s on 16 vCPUs (AMD EPYC).", "Together these used 1.8 vCPU-hours."]}}